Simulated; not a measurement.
{"formula": "Cr6RuRh5", "space_group": "Immm", "property": "magnetic ground state among collinear orders", "method": {"name": "r²SCAN", "program": "dft", "known_error": "On metals of V to Ni other than oxides and halides in our tests, it told rightly whether a magnet has a net moment or is an antiferromagnet in 82 of 96, made strong magnets' net moments 14% too large on average, and gave moments to 13 of 22 that have no magnetic order. Its competing phases and elements may have used any of our builds. Put on one zero, their energies agreed within 0.13 meV per atom in nine of ten, but about one magnetic run in fifty ended in another state."}, "notes": ["The moments are spins alone, and a site's is that within a sphere whose radius is about 0.4 of its atom's shortest bond.", "A label such as Cr1 counts that element's sites, in the structure's order.", "r²SCAN puts the magnetic metals Cr, Fe and Co too low in energy beside many of their compounds, so one that has been made can seem unstable, most of all where that element is among its competing phases.", "Plain r²SCAN's moments in the antiferromagnetic metals that we tested were about right where the measured ones are large, but 1 to 2 μB too high where those are about 2 μB or less. Plain r²SCAN also gives moments, small or large, to many metals that have no magnetic order.", "r²SCAN's large moments on Cr made several metals' volumes over 5% too large in our tests."], "caution": "Some of these results are doubtful; see the notes after them.", "values": {"magnetic_order": "antiferromagnetic", "kind_of_order_is_decided_in_this_method": true, "net_moment_μB_per_formula_unit": 0.0, "site_moments_μB": {"Cr1": [2.83, -2.83], "Cr2": [2.87, -2.87], "Ru": [0.07, -0.07]}, "list_of_orders": [{"order": "the ground state's order (spins opposed in all of the Cr1–Cr2 pairs at 2.72 Å, all of the Cr2–Cr2 pairs at 2.72 Å and none of the Cr1–Cr1 pairs at 3.64 Å)", "energy_meV_per_magnetic_atom": -267}, {"order": "spins opposed in all of the Cr1–Cr2 pairs at 2.72 Å, all of the Cr2–Cr2 pairs at 2.72 Å and all of the Cr1–Cr1 pairs at 3.64 Å", "energy_meV_per_magnetic_atom": -192}, {"order": "spins opposed in all of the Cr1–Cr2 pairs at 2.72 Å, none of the Cr2–Cr2 pairs at 2.72 Å and none of the Cr1–Cr1 pairs at 3.64 Å", "energy_meV_per_magnetic_atom": -137}, {"order": "parallel spins on Cr1 and Cr2 with Ru opposed", "energy_meV_per_magnetic_atom": 0}]}, "structure": {"cell": {"a": 3.843, "b": 7.339, "c": 11.543}, "sites": [["Cr", "4g", 0, 0.2481, 0], ["Cr", "8l", 0, 0.2506, 0.3336], ["Ru", "2b", 0, 0.5, 0.5], ["Rh", "2c", 0.5, 0.5, 0], ["Rh", "4i", 0, 0, 0.1667], ["Rh", "4j", 0.5, 0, 0.3342]], "relaxed_in": "r²SCAN", "starting_structure": "a calculated one from the Alexandria database"}, "ground_state": {"method": "r²SCAN", "program": "dft", "energy_above_hull_meV_per_atom": 42}, "notes_on_the_results": {"notes": ["By their coarse meshes of k-points, the list's energies can be several meV off.", "Spins are opposed in all of the Cr1–Cr2 pairs at 2.72 Å and in all of the Cr2–Cr2 pairs at 2.72 Å. The spins form alternating (001) layers, 1.9 Å apart.", "This is the lowest state found from 35 collinear starts. The list's distances and energies, per Cr, are from rougher runs with fewer k-points, on one structure close to the final one. With the two compared states relaxed and with the full k-points, this state lies 166 meV per Cr below the state whose large Cr spins are parallel. The list leaves out further states, from −98 up."]}}